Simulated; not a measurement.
{"formula": "V6O5F19", "space_group": "Cm", "property": "electric field gradients and quadrupole couplings", "method": {"name": "r²SCAN+U+rVV10 (U = 1 eV on V)", "program": "dft", "known_error": "In our tests on 74 crystals, none a known magnet or with a U, 83 quadrupole couplings lay typically 10% from the measured ones, but small ones can be far off, and in four salts with nearly degenerate d orbitals Fe's Mössbauer splittings were mostly 1.6 to 3 times too large."}, "notes": ["The gradients are for atoms at rest. Vzz is the tensor's principal value of largest size. A coupling is the size of eQVzz/h, for the isotope's tabulated quadrupole moment Q (Stone, IAEA, INDC(NDS)-0833, 2021). A site's number counts its element's sites in the structure's order.", "The gradients are those of the magnetic state, whose order, uneven filling of the orbitals or slight distortion can give a site a gradient or an asymmetry that the structure's symmetry forbids. Where it makes a site's atoms differ, the largest is given. An NQR line leaves out the hyperfine field of that order, which would split it.", "The remaining notes are on the crystal's structure and ground state.", "In our tests on five chlorides and bromides, the gap in r²SCAN with a U was up to 1.5 eV too narrow. We have tested no fluoride, whose gap may be several eV too narrow.", "r²SCAN+U+rVV10 can choose the wrong magnetic order, or give one to a crystal that really has none.", "A U can give moments to a compound with one d electron that really has none, as it does the metal SrVO₃, and VO₂, whose ions really pair."], "caution": "Some of these results are doubtful; see the notes after them.", "values": {"sites": {"V1": {"Vzz_1e21_V_per_m2": 4.2, "asymmetry": 0.52, "Vzz_axis": "towards a neighbouring F", "isotope": "51V", "quadrupole_coupling_size_MHz": 5.28, "highest_NQR_line_MHz": 1.1}, "V2": {"Vzz_1e21_V_per_m2": 9.38, "asymmetry": 0.84, "Vzz_axis": "at 90° to its shortest bond (to O)", "isotope": "51V", "quadrupole_coupling_size_MHz": 11.8, "highest_NQR_line_MHz": 2.34}, "V3": {"Vzz_1e21_V_per_m2": -7.62, "asymmetry": 0.88, "Vzz_axis": "along b", "isotope": "51V", "quadrupole_coupling_size_MHz": 9.58, "highest_NQR_line_MHz": 1.88}, "V4": {"Vzz_1e21_V_per_m2": -7.4, "asymmetry": 0.81, "Vzz_axis": "along b", "isotope": "51V", "quadrupole_coupling_size_MHz": 9.31, "highest_NQR_line_MHz": 1.85}, "O1": {"Vzz_1e21_V_per_m2": -4.22, "asymmetry": 0.21, "isotope": "17O", "quadrupole_coupling_size_MHz": 2.61, "highest_NQR_line_MHz": 0.777}, "O2": {"Vzz_1e21_V_per_m2": -4.02, "asymmetry": 0.36, "isotope": "17O", "quadrupole_coupling_size_MHz": 2.49, "highest_NQR_line_MHz": 0.729}, "O3": {"Vzz_1e21_V_per_m2": -4.14, "asymmetry": 0.26, "isotope": "17O", "quadrupole_coupling_size_MHz": 2.56, "highest_NQR_line_MHz": 0.758}, "F1": {"Vzz_1e21_V_per_m2": 14.9, "asymmetry": 0.0}, "F2": {"Vzz_1e21_V_per_m2": 14.8, "asymmetry": 0.03}, "F3": {"Vzz_1e21_V_per_m2": 11.8, "asymmetry": 0.28}, "F4": {"Vzz_1e21_V_per_m2": 8.68, "asymmetry": 0.42}, "F5": {"Vzz_1e21_V_per_m2": 8.65, "asymmetry": 0.42}, "F6": {"Vzz_1e21_V_per_m2": 5.12, "asymmetry": 0.49}, "F7": {"Vzz_1e21_V_per_m2": 8.74, "asymmetry": 0.44}, "F8": {"Vzz_1e21_V_per_m2": 7.66, "asymmetry": 0.8}, "F9": {"Vzz_1e21_V_per_m2": 8.79, "asymmetry": 0.44}, "F10": {"Vzz_1e21_V_per_m2": 10.9, "asymmetry": 0.06}, "F11": {"Vzz_1e21_V_per_m2": 10.5, "asymmetry": 0.01}}}, "structure": {"cell": {"a": 5.469, "b": 23.8, "c": 5.479, "beta": 91.06}, "sites": [["V", "2a", 0, 0, 0], ["V", "2a", 0.4745, 0, 0.5254], ["V", "4b", 0.0445, 0.1667, 0.544], ["V", "4b", 0.4935, 0.1667, 0.0471], ["O", "2a", 0.269, 0, 0.7275], ["O", "4b", 0.2508, 0.1664, 0.7552], ["O", "4b", 0.2924, 0.1665, 0.2548], ["F", "2a", 0.2608, 0, 0.2423], ["F", "2a", 0.751, 0, 0.7349], ["F", "2a", 0.7695, 0, 0.2287], ["F", "4b", 0.0175, 0.2631, 0.962], ["F", "4b", 0.0215, 0.4035, 0.964], ["F", "4b", 0.0228, 0.072, 0.9634], ["F", "4b", 0.0236, 0.0964, 0.4597], ["F", "4b", 0.0238, 0.4292, 0.4678], ["F", "4b", 0.028, 0.2371, 0.4603], ["F", "4b", 0.2729, 0.3328, 0.2145], ["F", "4b", 0.2729, 0.333, 0.7098]], "relaxed_in": "r²SCAN+U+rVV10 (U = 1 eV on V)", "starting_structure": "a calculated one from the Materials Project"}, "ground_state": {"method": "r²SCAN+U+rVV10", "program": "dft", "energy_above_hull_meV_per_atom": 15, "magnetic_order": "antiferromagnetic"}, "notes_on_the_results": {"notes": ["By Löwdin's projections, V2's d orbitals hold 3.01 electrons, and dxy + dx²−y² − (dxz + dyz)/2 − dz² is +0.27, with z along the axis of Vzz; V3's d orbitals hold 3.02 electrons, and dxy + dx²−y² − (dxz + dyz)/2 − dz² is +0.06, with z along the axis of Vzz; V4's d orbitals hold 3.03 electrons, and dxy + dx²−y² − (dxz + dyz)/2 − dz² is +0.07, with z along the axis of Vzz. These counts move charge from anions to cations, so they compare only between sites with like neighbours, and to about 0.03 electron. A positive imbalance makes Vzz more positive, but uneven p orbitals, which aren't counted, often outweigh it.", "Where the asymmetry is near 1, Vzz's sign and axis say little.", "The remaining notes are on the crystal's structure and ground state.", "The crystal's relaxation began in space group P1 with 30 atoms in the primitive cell, and ended within 0.03 Å of the higher symmetry of space group Cm.", "The electrons with a U may settle in several states, and this is the lowest that a search found in this cell."]}, "run_times": {"this_property": ["r²SCAN+U+rVV10 single point with electric field gradients (60 atoms, 64 k-points, spin-polarised): 12 min on 16 vCPUs (AMD EPYC).", "r²SCAN+U+rVV10 single point (60 atoms, 64 k-points, spin-polarised): 10 min on 16 vCPUs (AMD EPYC).", "Together these used 5.8 vCPU-hours."]}}